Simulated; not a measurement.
{"formula": "K2SO4", "space_group": "Pnma", "property": "the elastic constants, and the bulk, shear and Young's moduli", "method": {"name": "small strains, starting from the crystal as relaxed in optB86b-vdW", "program": "VASP 6.6.1", "run_in": "optB86b-vdW", "as_run": ["VASP strained the relaxed crystal, in optB86b-vdW."], "in_general": "The cell is strained slightly along each independent direction, its atoms are relaxed, and the elastic constants are read from the stresses, in the ground state's own method and magnetic order. The moduli are Hill's means for a dense polycrystal at 0 K. They say how a perfect crystal gives at first, and nothing of when it yields or breaks. Our DFT code, VASP or ABINIT gives the forces and stresses, and our own scripts fit the constants to them. Outside our DFT code they also relax the atoms, and they correct VASP's stress for its cutoff."}, "notes": ["VASP strained the relaxed crystal, in optB86b-vdW."], "values": {"bulk_modulus_in_GPa": 35, "shear_modulus_in_GPa": 19, "Young's_modulus_in_GPa": 49}, "structure": {"cell": {"a": 7.451, "b": 5.727, "c": 10.025}, "sites": [["K", "4c", 0.0127, 0.25, 0.2003], ["K", "4c", 0.3306, 0.25, 0.9098], ["S", "4c", 0.2666, 0.25, 0.5797], ["O", "4c", 0.201, 0.25, 0.4381], ["O", "4c", 0.4666, 0.25, 0.5842], ["O", "8d", 0.1957, 0.0365, 0.6483]], "relaxed_in": "optB86b-vdW", "starting_structure": "a measured one from the Crystallography Open Database"}, "notes_on_the_results": {"notes": ["Elastic constants in GPa (atoms relaxed under strains of about 1%, x along a and y in the plane of a and b): C₁₁ = 66.0, C₁₂ = 23.1, C₁₃ = 21.9, C₂₂ = 57.9, C₂₃ = 19.1, C₃₃ = 62.1, C₄₄ = 14.9, C₅₅ = 21.6, C₆₆ = 21.1.", "A polycrystal, by Hill's mean: bulk modulus 34.8 GPa, shear modulus 19.5 GPa, Young's modulus 49.2 GPa, Poisson's ratio 0.26."]}, "run_times": {"this_calculation": ["The learned potential PET-OMat, finite-difference Hessian to precondition DFT's relaxation, 7 runs (28 atoms): 11 to 14 s each on 4 vCPUs (Intel Xeon), summing to 81 s.", "VASP, optB86b-vdW relaxation in a fixed cell for the elastic constants, 7 runs (28 atoms, 54 k-points): from 3.7 min (2 steps) to 28 min (10 steps) on 32 vCPUs, summing to 95 min.", "Together these used 51 vCPU-hours."]}}